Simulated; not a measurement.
{"formula": "Ca3WO6", "space_group": "P2_1/c", "property": "surface energy and band edges", "of": {"face": "(0 1 0)", "termination": "O, with O at 0.58 Å and CaO at 1.27 Å beneath it as cut"}, "method": {"name": "r²SCAN on a slab, with HSE06 for the band edges that are marked so", "program": "dft", "known_error": "In our tests on ten faces, ionisation energies were on average 0.4 eV off in HSE06 and 0.8 in r²SCAN, and up to 1.1 and 1.7 too low (MgO), and seven faces' affinities 0.3 and 0.4 eV off on average, and up to 0.9 and 1.2; the surface energy is untested."}, "notes": ["The band edges are the crystal's own, and leave out the face's states in the gap.", "The cut isn't flat, but goes round some atoms.", "The slab is bare and stoichiometric. A learned potential (PET-OMat) chose its cut and starting positions, from which r²SCAN relaxed it, with its middle held. A reconstruction may have been missed.", "The values leave out spin–orbit coupling.", "The remaining notes are on the crystal's structure and ground state.", "A real form can lie above another if it is made at high pressure or temperature. DFT can also misrank two forms, as r²SCAN puts rutile above anatase, and hcp Co above bcc.", "In a wide-gap oxide of Ti, V, Nb, Ta, Mo or W, the gap in r²SCAN is typically 0 to 15% below the measured edge of absorption, by our tests."], "caution": "Some of these results are doubtful; see the notes after them.", "structure": {"cell": {"a": 5.527, "b": 5.814, "c": 9.692, "beta": 124.47}, "sites": [["Ca", "2a", 0, 0, 0], ["Ca", "4e", 0.2265, 0.0585, 0.7431], ["W", "2d", 0.5, 0, 0.5], ["O", "4e", 0.1658, 0.1754, 0.4497], ["O", "4e", 0.2609, 0.7251, 0.4279], ["O", "4e", 0.3911, 0.0546, 0.2753]], "relaxed_in": "r²SCAN", "starting_structure": "a measured one from the Crystallography Open Database", "slab": {"atoms": 60, "thickness_A": 17.4, "surface_cell": {"a": 5.53, "b": 7.99, "gamma": 90.3}}}, "values": {"surface_energy_J_per_m2": 1.2, "ionisation_energy_eV": 6.61, "electron_affinity_eV": 2.97, "ionisation_energy_hse06_eV": 7.36, "electron_affinity_hse06_eV": 2.66, "gap_at_face_eV": 3.09, "filled_surface_states_above_valence_top_eV": 0.55, "tensile_surface_stress_averaged_over_directions_N_per_m": -0.2, "outer_atoms_move_out_from_slab_middle_A": {"O": -0.17}}, "ground_state": {"method": "r²SCAN", "program": "dft", "energy_above_hull_meV_per_atom": 8, "magnetic_order": "none"}, "notes_on_the_results": {"notes": ["The surface stress isn't converged with thickness: a thinner slab gives -0.9 N/m.", "The cut breaks 22.6 Ca–O (2.27 to 2.70 Å) bonds per nm², besides 4.5 Ca–O (2.98 Å) contacts, for the two new faces together.", "The remaining notes are on the crystal's structure and ground state.", "The crystal lies 8 meV per atom above another structure of this formula, one from the Materials Project in space group R-3."]}, "run_times": {"this_property": ["The learned potential PET-OMat, first guess at the structure, which DFT may not use (20 atoms): 11 s on 4 vCPUs (Intel Xeon).", "The learned potential PET-OMat, screening and relaxations of candidate slabs, 3 runs (at most 128 atoms): from 2.0 min (1 face) to 12 min (14 faces) on 16 vCPUs (AMD EPYC), summing to 17 min.", "r²SCAN relaxation in a fixed cell, 6 runs (9 k-points, cell with vacuum): from 88 s (40 atoms, 6 steps) to 5.8 min (60 atoms, 10 steps) on 16 vCPUs (AMD EPYC), summing to 21 min.", "r²SCAN single point, 8 runs (cell with vacuum): from 17 s (40 atoms, 9 k-points) to 65 s (60 atoms, 16 k-points) on 16 vCPUs (AMD EPYC), summing to 5.4 min.", "r²SCAN single point, 5 runs: from 15 s (20 atoms, 60 k-points) to 61 s (40 atoms, 6 k-points, cell with vacuum) on 4 vCPUs (AMD EPYC), summing to 2.8 min.", "r²SCAN single point with band energies, 3 runs (60 atoms, cell with vacuum): from 2.6 min (12 k-points, bands at 22 k-points) to 3.4 min (12 k-points, bands at 29 k-points) on 16 vCPUs (AMD EPYC), summing to 8.9 min.", "r²SCAN single point with band energies, 2 runs (20 atoms, bands at 1 k-point): 11 s (24 k-points) and 13 s (36 k-points) on 4 vCPUs (AMD EPYC).", "HSE06 single point with band energies (20 atoms, 24 k-points, bands at 3 k-points): 49 s on 16 vCPUs (AMD EPYC).", "HSE06 single point, 3 runs (40 atoms, cell with vacuum): from 6.0 min to 7.7 min (both of those: 6 k-points) on 16 vCPUs (AMD EPYC), summing to 21 min.", "Together these used 20 vCPU-hours.", "These runs were for 3 cuts of its faces together."]}}